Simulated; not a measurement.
{"formula": "MgO", "space_group": "Fm-3m", "property": "a dopant's or impurity's charge states, levels and formation energy", "of": {"defect": "Ce on Mg's site"}, "series": ["Guests on Mg's site in MgO (Fm-3m)", "Ce on Mg's site in different crystals"], "results": {"r²SCAN": {"method": {"name": "r²SCAN supercell at one k-point, searched from several starting structures in PBEsol, corrected for its size, and set against HSE06's band edges, with the energies of the states that are stable or nearly so from a larger supercell of 160 atoms", "program": "VASP 6.6.1 for the supercells and the alignment of the band edges, and our DFT code for the host's permittivities, gap in HSE06 and competing phases, with our own scripts for the search, the relaxations and the size correction", "known_error": "Levels of a 4f shell weren't checked against measurement. In r²SCAN, Eu's lay 1.1 and 2.9 eV nearer the valence band, in two crystals, than an empirical model of spectra puts them. Formation energies were checked only for 8 interstitial 3d metals in Si, and were 0.43 eV (16%) from measured ones on average, and mostly too low.", "formation_energies": "They are VASP's, all lowered by 0.06 eV, which is our DFT code's difference from it on single points at a charge of +2, each with its own elements. That is because VASP's PAW files here are lighter."}, "values": {"host_band_gap_in_HSE06_eV": 6.54, "stable_charges": [2, 1, 0], "further_charges_may_be_stable": true, "transition_levels": [{"charges": "+2/+1", "above_valence_band_eV": 3.29, "below_conduction_band_eV": 3.24}, {"charges": "+1/0", "above_valence_band_eV": null, "below_conduction_band_eV": null}], "formation_energy_with_fermi_level_at_valence_band_top_eV": {"+2": -4.67, "+1": -1.37, "0": null}, "formation_energy_with_fermi_level_in_mid_gap_eV": 1.87, "growth_for_these_energies": {"favours_the_defect": "most", "chemical_potentials_from_elements_at_0_K_eV": {"Ce": -0.3, "Mg": -0.03}, "in_equilibrium_with": ["solid Ce₅Mg₄₁ from the Materials Project", "solid Ce₂O₃ from the Materials Project"]}, "unpaired_electrons": {"+2": 0, "+1": 1}, "capture_of_a_carrier": {"charge_before": 1, "captures": "hole", "zero_phonon_line_eV": 3.29, "relaxation_energy_eV": 0.97, "mean_phonon_energy_meV": 85, "huang_rhys_factor": 11.4, "classical_barrier_to_nonradiative_capture_eV": 1.39, "emission_peak_if_radiative_eV": 2.32, "emission_width_at_300_K_eV": 0.7}}, "bader_charges": {"method": "Bader's partition of r²SCAN's density in our DFT code, on VASP's structures and spins, in units of e. They are usually much smaller than formal charges.", "by_the_cell's_charge": {"+2": {"guest": 2.24, "atom_that_it_replaces": 1.74, "nearest_neighbours": [{"element": "O", "count": 6, "mean_charge": -1.55, "in_the_perfect_crystal": -1.74}]}, "+1": {"guest": 1.91, "atom_that_it_replaces": 1.74, "nearest_neighbours": [{"element": "O", "count": 6, "mean_charge": -1.63, "in_the_perfect_crystal": -1.74}]}}}, "second_code": {"method": "Our DFT code repeated the stable states in r²SCAN as single points on VASP's structures and spins, with its own PAW files and its own energies of the elements. It then searched each for a lower electronic state, with the spin free and the atoms held. The structures, the band edges, any change in a larger supercell and any hydrogen-like estimate are taken from the first calculation, so those aren't checked.", "levels_above_valence_band": {"(+2/+1)": {"VASP_eV": 3.29, "dft_eV": 3.31, "difference_as_percent_of_the_gap": 0.2}}, "formation_energy_from_the_elements_in_mid_gap": {"VASP_eV": 1.66, "dft_eV": 1.6, "difference_as_percent": -3.9}, "search_by_charge": {"+2": "It found no state more than 0.05 eV lower.", "+1": "It found no state more than 0.05 eV lower."}}, "g0w0": {"method": "Our DFT code ran G₀W₀ from r²SCAN, without spin–orbit coupling, on the host's own cell, with a k-mesh of 5×5×5, and on the defect's closed shells, with the supercell's 78 sites and one k-point. A closed shell's quasiparticle gives the level with the atoms held, and our own code corrects that for the cell's size, taking its charge as a point. VASP's energy of the relaxation that follows is added where an electron leaves, and subtracted where one arrives. A level that takes several electrons at once is the mean of its steps. These levels weren't converged in the cell's size or checked against measurements, and a d or f level can depend strongly on the functional from which G₀W₀ starts.", "host's_gap_eV": 8.15, "levels": {"(+2/+1)": {"r²SCAN's_level_as_percent_of_HSE06's_gap": 50, "G₀W₀'s_level_above_its_valence_band_eV": 3.58, "as_percent_of_its_gap": 44, "steps": [{"from_charge": 2, "to_charge": 1, "G₀W₀'s_level_with_the_atoms_held_eV": 4.62, "r²SCAN's_relaxation_energy_eV": 1.1, "change_in_a_larger_supercell_eV": 0.05}]}}}}, "HSE06": {"method": {"name": "HSE06 supercell at one k-point, with the atoms relaxed from where r²SCAN left them after a search in PBEsol, and corrected for its size, with r²SCAN's changes of energy in a larger supercell of 160 atoms", "program": "Our DFT code, after the semilocal runs in VASP 6.6.1, with our own scripts for the search, the relaxations and the size correction", "known_error": "Levels of a 4f shell weren't checked against measurement. In r²SCAN, Eu's lay 1.1 and 2.9 eV nearer the valence band, in two crystals, than an empirical model of spectra puts them."}, "values": {"host_band_gap_eV": 6.54, "stable_charges": [2, 1, 0], "further_charges_may_be_stable": true, "transition_levels": [{"charges": "+2/+1", "above_valence_band_eV": 2.98, "below_conduction_band_eV": 3.55}, {"charges": "+1/0", "above_valence_band_eV": null, "below_conduction_band_eV": null}], "capture_of_a_carrier": {"charge_before": 2, "captures": "electron", "zero_phonon_line_eV": 3.55, "relaxation_energy_eV": 1.24, "mean_phonon_energy_meV": 91, "huang_rhys_factor": 13.6, "classical_barrier_to_nonradiative_capture_eV": 1.08, "emission_peak_if_radiative_eV": 2.32, "emission_width_at_300_K_eV": 0.82}}}, "DD-RSH-CAM": {"method": {"name": "DD-RSH-CAM supercell at one k-point, with the atoms relaxed from where r²SCAN left them after a search in PBEsol, and corrected for its size, with r²SCAN's changes of energy in a larger supercell of 160 atoms", "program": "Our DFT code, after the semilocal runs in VASP 6.6.1, with our own scripts for the search, the relaxations and the size correction", "known_error": "Levels of a 4f shell weren't checked against measurement. In r²SCAN, Eu's lay 1.1 and 2.9 eV nearer the valence band, in two crystals, than an empirical model of spectra puts them."}, "values": {"host_band_gap_eV": 8.53, "stable_charges": [2, 1, 0], "transition_levels": [{"charges": "+2/+1", "above_valence_band_eV": 4.35, "below_conduction_band_eV": 4.17}, {"charges": "+1/0", "above_valence_band_eV": 8.13, "below_conduction_band_eV": 0.4}], "capture_of_a_carrier": {"charge_before": 1, "captures": "hole", "zero_phonon_line_eV": 4.35, "relaxation_energy_eV": 1.3, "mean_phonon_energy_meV": 88, "huang_rhys_factor": 14.8, "classical_barrier_to_nonradiative_capture_eV": 1.8, "emission_peak_if_radiative_eV": 3.06, "emission_width_at_300_K_eV": 0.82}}}}, "agreement": "The functionals r²SCAN, HSE06 and DD-RSH-CAM agree that this defect can turn positive (a donor level), and that it is stable at a charge of +2, +1 and 0. A level counts here however deep it is, and needn't dope the crystal. Further charges may be stable in r²SCAN and HSE06. The one level that can be compared is (+2/+1): r²SCAN, HSE06 and DD-RSH-CAM put it 50%, 46% and 51% of the way up their gaps, and differ by 5% of the gap. Levels that aren't settled in r²SCAN and HSE06 are left out of this comparison, and may differ more. These results aren't independent: the hybrids start from r²SCAN's structures and spins, or from each other's, and try no other charge, and r²SCAN takes HSE06's band edges.", "formation_energy_from_the_elements_in_mid_gap": {"about": "The guest comes from its element at 0 K, and any atom that it replaces returns to its own, so no compound limits their chemical potentials. The Fermi level is in the middle of HSE06's gap, and each method has its own lowest charge there. The elements have r²SCAN's structures and magnetic orders in each method, but for weak moments and moves worth under 0.05 eV, and any change that r²SCAN found in a larger supercell is added in each. Unless it's noted otherwise, the r²SCAN and rev-vdW-DF2 values are VASP's, shifted by our DFT code's difference from it on single points in r²SCAN. The HSE06 value comes from the same code and supercells as its levels, with no dispersion forces. The rev-vdW-DF2 value comes from single points in VASP on r²SCAN's structures and spins, at each charge within 0.5 eV of the lowest in r²SCAN. HSE06's and rev-vdW-DF2's formation energies haven't been checked against measurements.", "r²SCAN": {"program": "VASP, shifted towards our DFT code", "charge": 2, "energy_eV": 1.6}, "HSE06": {"no_value": "It isn't settled in this method."}, "rev-vdW-DF2": {"program": "VASP, shifted towards our DFT code", "charge": 2, "energy_eV": 1.78}, "agreement": {"on_the_sign": "they agree", "spread_eV": 0.18, "spread_as_percent_of_the_mean_size": 11}}, "explaining_quantities": {"about": "These are for the first supercell, and the charges that came out stable, except those whose energy is only an estimate. Each functional relaxes from the last one's structure, and stops once it's predicted to gain under 8 meV more (16 in r²SCAN, after its first step), so distances may be a few hundredths of an Å off its own minimum, or still the last one's. One k-point can split bonds that should be equal, by as much as 6% for a soft centre in a narrow gap, and so a splitting of that size doesn't show a real distortion. A guest's move off its site may be false too. Orbitals are Kohn–Sham ones at the supercell's one k-point, which misses the band edges, and count from that functional's own valence-band top with no correction for the cell's charge, so they aren't transition levels. The nearest atoms needn't all be bonded.", "host_band_edges_on_r²SCAN's_structure_with_the_mean_potentials_aligned": {"r²SCAN": {"valence_band_top_eV": 0.0, "conduction_band_bottom_eV": 5.66}, "HSE06": {"valence_band_top_eV": -0.84, "conduction_band_bottom_eV": 5.7}}, "host_static_permittivity_in_r²SCAN_principal_values": [9.8, 9.8, 9.8], "r²SCAN": {"moments_and_shares": "within VASP's atomic spheres", "nearest_atoms_of_the_replaced_atom_Å": {"O": [2.1, 2.1, 2.1, 2.1, 2.1, 2.1]}, "by_charge": {"+2": {"nearest_atoms_Å": {"O": [2.19, 2.19, 2.2, 2.2, 2.2, 2.2]}, "guest_off_its_site_Å": 0.01, "largest_move_of_a_host_atom_Å": 0.12, "the_cell's_moment_μB": 0, "highest_filled_orbital": {"eV": -0.33, "percent_on_the_guest": 1}, "lowest_empty_orbital": {"eV": 2.19, "percent_on_the_guest": 99}}, "+1": {"nearest_atoms_Å": {"O": [2.26, 2.26, 2.26, 2.26, 2.27, 2.27]}, "guest_off_its_site_Å": 0.0, "largest_move_of_a_host_atom_Å": 0.17, "the_cell's_moment_μB": 1, "moment_on_the_guest_μB": 0.97, "highest_filled_orbital": {"eV": 4.38, "percent_on_the_guest": 99}, "lowest_empty_orbital": {"eV": 5.99, "percent_on_the_guest": 96}}}}, "HSE06": {"moments_and_shares": "Hirshfeld's and Voronoi's, in our DFT code", "nearest_atoms_of_the_replaced_atom_Å": {"O": [2.1, 2.1, 2.1, 2.1, 2.1, 2.1]}, "by_charge": {"+2": {"nearest_atoms_Å": {"O": [2.18, 2.18, 2.18, 2.18, 2.18, 2.19]}, "guest_off_its_site_Å": 0.0, "largest_move_of_a_host_atom_Å": 0.12, "the_cell's_moment_μB": 0, "highest_filled_orbital": {"eV": -0.35, "percent_on_the_guest": 0}, "lowest_empty_orbital": {"eV": 4.26, "percent_on_the_guest": 95}}, "+1": {"nearest_atoms_Å": {"O": [2.25, 2.25, 2.25, 2.25, 2.25, 2.25]}, "guest_off_its_site_Å": 0.0, "largest_move_of_a_host_atom_Å": 0.15, "the_cell's_moment_μB": 1, "moment_on_the_guest_μB": 0.98, "highest_filled_orbital": {"eV": 3.51, "percent_on_the_guest": 95}, "lowest_empty_orbital": {"eV": 7.2, "percent_on_the_guest": 1}}}}, "DD-RSH-CAM": {"moments_and_shares": "Hirshfeld's and Voronoi's, in our DFT code", "nearest_atoms_of_the_replaced_atom_Å": {"O": [2.1, 2.1, 2.1, 2.1, 2.1, 2.1]}, "by_charge": {"+2": {"nearest_atoms_Å": {"O": [2.17, 2.18, 2.18, 2.18, 2.18, 2.19]}, "guest_off_its_site_Å": 0.0, "largest_move_of_a_host_atom_Å": 0.13, "the_cell's_moment_μB": 0, "highest_filled_orbital": {"eV": -0.36, "percent_on_the_guest": 0}, "lowest_empty_orbital": {"eV": 7.99, "percent_on_the_guest": 91}}, "+1": {"nearest_atoms_Å": {"O": [2.26, 2.27, 2.27, 2.27, 2.27, 2.27]}, "guest_off_its_site_Å": 0.0, "largest_move_of_a_host_atom_Å": 0.16, "the_cell's_moment_μB": 1, "moment_on_the_guest_μB": 0.99, "highest_filled_orbital": {"eV": 2.1, "percent_on_the_guest": 96}, "lowest_empty_orbital": {"eV": 9.24, "percent_on_the_guest": 1}}, "0": {"nearest_atoms_Å": {"O": [2.28, 2.28, 2.35, 2.35, 2.35, 2.36]}, "guest_off_its_site_Å": 0.0, "largest_move_of_a_host_atom_Å": 0.25, "the_cell's_moment_μB": 2, "moment_on_the_guest_μB": 1.51, "highest_filled_orbital": {"eV": 6.95, "percent_on_the_guest": 45}, "lowest_empty_orbital": {"eV": 9.29, "percent_on_the_guest": 1}}}}}, "structure": {"host": {"relaxed_in": "r²SCAN", "relaxed_by": "our DFT code", "cell": {"a": 4.204}, "sites": [["Mg", "4a", 0, 0, 0], ["O", "4b", 0.5, 0.5, 0.5]], "starting_structure": "a measured one from the Crystallography Open Database"}, "defect_in_r²SCAN": {"supercell_vectors_Å": [[-6.306, 4.204, 6.306], [-6.306, -6.306, 4.204], [6.306, 4.204, 6.306]], "the_16_nearest_atoms_from_the_guest_by_charge_Å": {"+2": [["O", 0.0, 0.0, 2.19], ["O", 0.0, 2.19, -0.01], ["O", 0.0, -2.2, 0.0], ["O", 2.2, 0.0, -0.01], ["O", -2.2, 0.0, -0.01], ["O", 0.0, -0.01, -2.2], ["Mg", 0.0, 2.18, 2.18], ["Mg", 0.0, -2.18, 2.18], ["Mg", -2.19, 0.0, 2.18], ["Mg", 2.19, 0.0, 2.18], ["Mg", 2.19, 2.18, -0.01], ["Mg", 0.0, 2.18, -2.19], ["Mg", -2.19, 2.18, -0.01], ["Mg", 2.19, -2.19, 0.0], ["Mg", -2.19, -2.19, 0.0], ["Mg", 0.0, -2.19, -2.19]], "+1": [["O", 0.0, 0.0, 2.26], ["O", 0.0, -2.26, 0.0], ["O", 0.0, 2.26, -0.01], ["O", 0.0, 0.0, -2.26], ["O", -2.27, 0.0, 0.0], ["O", 2.27, 0.0, 0.0], ["Mg", 0.0, 2.17, 2.17], ["Mg", 0.0, -2.17, 2.17], ["Mg", 0.0, 2.17, -2.17], ["Mg", 0.0, -2.17, -2.17], ["Mg", -2.18, 0.0, 2.17], ["Mg", 2.18, 0.0, 2.17], ["Mg", 2.18, 2.17, -0.01], ["Mg", 2.18, -2.17, 0.0], ["Mg", -2.18, 2.17, -0.01], ["Mg", -2.18, -2.17, 0.0]]}}}, "notes": {"on all the methods": ["Charges from +2 to −2 were calculated, in a supercell of 78 atoms whose images lie 9.9 Å apart. There, at one mean-value k-point, away from Γ, VASP relaxed 27 defect structures with PBEsol, and then, with r²SCAN, the best at each charge that the defect held. A relaxation stops, often at its first step in the second functional, once it is predicted to gain under 4 meV more in the first or 8 meV in the second (16 after its first step), and that gain is counted. One that runs out of steps may have up to 50 meV left. The size correction (after Kumagai and Oba) uses a static permittivity of 9.8. Of the structures in PBEsol, 8 began from random distortions, at charges of +2 and +1. Where PBEsol left other forms near the best there, the lowest few were relaxed in r²SCAN too. That stage found no clearly lower state that is counted.", "Only the nearest neighbours are listed, so longer bonds may be left out.", "Every value leaves out spin–orbit coupling, which in r²SCAN hardly changes the host's gap.", "The host was relaxed with its symmetry kept. On a coarser k-mesh that both codes took, VASP's gap with the supercell's PAW files differs from our DFT code's in HSE06 by −0.033 eV (−0.5%), and in DD-RSH-CAM by −0.105 eV (−1.2%). The conduction-band bottom is set by our DFT code's gap, so depths below it from VASP's cells would change by as much against VASP's own.", "DD-RSH-CAM's share of exact exchange comes from the electronic permittivity in r²SCAN, and wasn't made self-consistent. Fitted to the screening in the random-phase approximation on r²SCAN's bands, its inverse range is 1.47 Å⁻¹.", "The search can still miss a lower structure. In 91 settled defects of a random sample, twelve further random starting structures at each charge that they held lowered the least energy at some Fermi level by over 0.1 eV in 11, in r²SCAN's first supercell. The median of those falls was 0.4 eV (17% of the gap), and the largest 1.9 eV. Counting unstable charges too, 27 of 424 states fell by over 0.1 eV. This record's values include no such further random structures.", "To scale any error here, 0.1 eV is 1.5% of this crystal's gap in HSE06. The tests and other runs of ours that the methods' notes cite mostly used earlier builds of the programs."], "on r²SCAN": ["At a charge of −2, HSE06's search found another spin lower, by up to 0.98 eV. That may not have been run or counted in r²SCAN, so its energy there may be too high, and a level wrong or missing.", "Aligned by the mean electrostatic potential, HSE06's valence-band top lies 0.84 eV below r²SCAN's, and its conduction-band bottom 0.04 eV above r²SCAN's, whose gap is 5.66 eV with the supercell's settings. Unless it is said below, a deep level stays put while those edges move, so its depth changes by that edge's shift.", "With r²SCAN, VASP also relaxed the states that are stable or nearly so in a larger supercell, of 160 atoms whose images lie 12.6 Å apart, and corrected them likewise. That changed their energies by −0.14 eV at +2 and −0.09 eV at +1. The results include those changes, while the structures and the relaxation that follows a capture are the first cell's. Any other charge takes the change of the nearest one that was repeated. Counting from the valence-band top, the first cell alone gave (+2/+1) at 3.25 eV; (+1/0) not settled. A still larger cell might move the formation energy by up to as much again, either way.", "The level (+1/0) isn't given: a further electron may well be held like the one before it, but this method can't show how deeply. It isn't known whether the defect can turn negative.", "At a charge of +2, it has 6 O at 2.20 Å, where Mg had 6 O at 2.10 Å. At a charge of +1, with one unpaired electron and 95% of the atoms' spin on one Ce, it has 6 O at 2.26 Å, where Mg had 6 O at 2.10 Å.", "At a charge of +1 the defect can capture a hole from the valence-band top, which frees 3.29 eV. The atoms then move, by 0.8 amu^½ Å in mass-weighted distance, and give 0.97 eV to phonons, so the emission peaks at 2.32 eV. Of that relaxation, 0.46 eV is the correction for the cell's size, mostly for the ions' polarisation beyond it. The motion and its forces are only those within the cell. By the forces that set off that motion, the phonons' mean energy is 85 meV, and so the Huang–Rhys factor is 11. That makes the band 0.68 eV wide at half its height in the cold, and 0.70 eV at 300 K. The two states' parabolas cross 1.4 eV up, which is the classical barrier to capture without light. Any error in HSE06's gap passes into these energies. Stiff modes rule the phonons' mean energy, so the Huang–Rhys factor is a lower bound. This isn't the light of a transition within Ce's own d or f shells, which wasn't calculated. The hole is taken from its band's edge, though by this method it first traps itself in this crystal, by 0.33 eV, which would lower the zero-phonon line by as much. In our tests of an earlier version of this method in GaN, emission peaks were 0.15 to 0.9 eV too low, or 4 to 26% of its gap.", "Where Ce has a partly filled d or f shell, its levels are less sure, since r²SCAN misplaces such a shell. At a charge of 0 a state with two unpaired electrons lay lowest in PBEsol, but had some of its charge in a band. So the one that was kept, with no unpaired electrons, may be an excited state, and that charge more stable than it seems. Spin–orbit coupling is left out, though it is strong in the f shell of Ce.", "These further numbers aren't settled. By r²SCAN's own states, at +2, +1, 0 and −2, (+1/0) lies 0.99 eV inside the conduction band.", "These numbers aren't settled, and are only for information. With the Fermi level at the valence-band top, the formation energy came out at 5.11 eV or less at a charge of 0. A bound isn't a run's energy, but that of the next charge with a weakly bound carrier added.", "No formation energy is given at a charge of −2, where the spin that lay lowest in PBEsol had some of its charge in a band, so that the one that was kept may be an excited state.", "O₂ is taken as no richer than at 1000 K and 1 bar, and all else is at 0 K. With the Fermi level less than 2.33 eV above the valence-band top its energy is below zero, so it would form until it had pushed the Fermi level back.", "The size correction reaches 1.6 eV in the first supercell, so the energy at a charge of +2 is less sure. HSE06 often makes so wide a gap too narrow, by a few tenths of an eV or, in the widest, by over 2 eV, so levels may lie further from one edge or both than is given, and one just inside the true gap may be missed. The edges' error also passes into the formation energies of charged states, and of those with a shallow or localised carrier.", "The chemical potentials rest on energies at 0 K in r²SCAN, by our DFT code, of the elements, the host and any competing phases, each relaxed within its symmetry and searched for lower magnetic states in small cells. Those phases were picked from lists of known and predicted crystals by earlier calculations and learned potentials' estimates, so one may have been missed. Unmeasured cells that seem to be only the host with a little of the guest weren't counted."], "on HSE06": ["Our DFT code then relaxed the perfect cell and six of the defect's structures in HSE06, on the same lattice. The perfect cell's atoms hardly moved. The valence-band top is the perfect cell's highest level, moved by HSE06's step from its k-point to the true top, and the gap of 6.5 eV is HSE06's by our DFT code.", "At each structure's end our DFT code searched for a lower electronic state, with the net spin free. The atoms were held in that search, so it can miss a state that is lower only once they have moved. At a charge of 0 the state that counts is that search's, with two unpaired electrons, and lies 1.26 eV below the state with no net spin from which the search began, which is part of its gain on relaxing. At a charge of −2 the state that counts is that search's, with two unpaired electrons, and lies 0.98 eV below the state with no net spin from which the search began, which is part of its gain on relaxing.", "With r²SCAN, VASP also relaxed the states that are stable or nearly so in a larger supercell, of 160 atoms whose images lie 12.6 Å apart, and corrected them likewise. That changed their energies by −0.14 eV at +2 and −0.09 eV at +1. HSE06 wasn't run in that cell, and its energies at those charges are given the same changes. Any other charge takes the change of the nearest one that was repeated.", "As the Fermi level rises through the gap, the defect's charge goes from +2 to +1, then 0. (+2/+1) lies 2.98 eV above the valence-band top and 3.55 eV below the conduction-band bottom. (+1/0) isn't settled: at a charge of 0, a further electron may well be held like the one before it, but this method can't show by how much. It isn't known whether the defect can turn negative.", "Counting from the valence-band top, the study from r²SCAN's energies, in the same gap, has (+2/+1) at 3.29 eV; (+1/0) not settled.", "At a charge of +2, it has 6 O at 2.18 Å, where Mg had 6 O at 2.10 Å. At a charge of +1, with one unpaired electron and 95% of the atoms' spin on one Ce, it has 6 O at 2.25 Å, where Mg had 6 O at 2.10 Å.", "The defect's own relaxation in HSE06 gained 0.02 eV at +2, 0.00 eV at +1, 1.39 eV at 0 and 1.01 eV at −2.", "At a charge of +2 the defect can capture an electron from the conduction-band bottom, which frees 3.55 eV. The atoms then move, by 0.8 amu^½ Å in mass-weighted distance, and give 1.24 eV to phonons, so the emission peaks at 2.32 eV. Of that relaxation, 0.55 eV is the correction for the cell's size, mostly for the ions' polarisation beyond it. The motion and its forces are only those within the cell. By the forces that set off that motion, the phonons' mean energy is 91 meV, and so the Huang–Rhys factor is 14. That makes the band 0.79 eV wide at half its height in the cold, and 0.82 eV at 300 K. The two states' parabolas cross 1.1 eV up, which is the classical barrier to capture without light. Any error in HSE06's gap passes into these energies. Stiff modes rule the phonons' mean energy, so the Huang–Rhys factor is a lower bound. This isn't the light of a transition within Ce's own d or f shells, which wasn't calculated. This hybrid's light, as it's calculated here, wasn't checked against measurement.", "Where Ce has a partly filled d or f shell, its levels are less sure, since its starting structures and spins come from semilocal functionals, and a hybrid too can misplace such a shell. Spin–orbit coupling is left out, though it is strong in the f shell of Ce.", "These further numbers aren't settled. By HSE06's own states, at +2, +1, 0 and −2, (+1/0) lies 0.17 eV inside the conduction band.", "HSE06 often makes so wide a gap too narrow, by a few tenths of an eV or, in the widest, by over 2 eV, so levels may lie further from one edge or both than is given, and one just inside the true gap may be missed."], "on DD-RSH-CAM": ["Our DFT code then relaxed the perfect cell and six of the defect's structures in DD-RSH-CAM, on the same lattice. The perfect cell's atoms hardly moved. The valence-band top is the perfect cell's highest level, moved by DD-RSH-CAM's step from its k-point to the true top, and the gap of 8.5 eV is DD-RSH-CAM's by our DFT code. DD-RSH-CAM's share of exact exchange falls from 100% at short range to 33% at long range, which is the inverse of the crystal's electronic permittivity, and is half way between at 0.3 Å.", "At each structure's end our DFT code searched for a lower electronic state, with the net spin free. The atoms were held in that search, so it can miss a state that is lower only once they have moved. At a charge of 0 the state that counts is that search's, with two unpaired electrons, and lies 2.06 eV below the state with no net spin from which the search began, which is part of its gain on relaxing. At a charge of −2 the state that counts is that search's, with two unpaired electrons, and lies 1.90 eV below the state with no net spin from which the search began, which is part of its gain on relaxing.", "With r²SCAN, VASP also relaxed the states that are stable or nearly so in a larger supercell, of 160 atoms whose images lie 12.6 Å apart, and corrected them likewise. That changed their energies by −0.14 eV at +2 and −0.09 eV at +1. DD-RSH-CAM wasn't run in that cell, and its energies at those charges are given the same changes. Any other charge takes the change of the nearest one that was repeated.", "As the Fermi level rises through the gap, the defect's charge goes from +2 to +1, then 0. (+2/+1) lies 4.35 eV above the valence-band top and 4.17 eV below the conduction-band bottom. (+1/0) lies 8.13 eV above the valence-band top and 0.40 eV below the conduction-band bottom. No negative state was found to be stable in the gap (though the crossing (0/−2) lies only 0.40 eV inside the conduction band).", "Counting from the valence-band top, the study from r²SCAN's energies, in HSE06's gap of 6.5 eV, has (+2/+1) at 3.29 eV; (+1/0) not settled. That puts (+2/+1) 3.24 eV below HSE06's conduction-band bottom.", "At a charge of +2, it has 6 O at 2.18 Å, where Mg had 6 O at 2.10 Å. At a charge of +1, with one unpaired electron and 95% of the atoms' spin on one Ce, it has 6 O at 2.27 Å, where Mg had 6 O at 2.10 Å. At a charge of 0, with two unpaired electrons and 75% of the atoms' spin on one Ce, it has 6 O at 2.28 to 2.36 Å, where Mg had 6 O at 2.10 Å.", "The defect's own relaxation in DD-RSH-CAM gained 0.05 eV at +2, 0.01 eV at +1, 2.43 eV at 0 and 2.30 eV at −2.", "At a charge of +1 the defect can capture a hole from the valence-band top, which frees 4.35 eV. The atoms then move, by 0.9 amu^½ Å in mass-weighted distance, and give 1.30 eV to phonons, so the emission peaks at 3.06 eV. Of that relaxation, 0.49 eV is the correction for the cell's size, mostly for the ions' polarisation beyond it. The motion and its forces are only those within the cell. By the forces that set off that motion, the phonons' mean energy is 88 meV, and so the Huang–Rhys factor is 15. That makes the band 0.79 eV wide at half its height in the cold, and 0.82 eV at 300 K. The two states' parabolas cross 1.8 eV up, which is the classical barrier to capture without light. Any error in DD-RSH-CAM's gap passes into these energies. Stiff modes rule the phonons' mean energy, so the Huang–Rhys factor is a lower bound. This isn't the light of a transition within Ce's own d or f shells, which wasn't calculated. This hybrid's light, as it's calculated here, wasn't checked against measurement.", "Where Ce has a partly filled d or f shell, its levels are less sure, since its starting structures and spins come from semilocal functionals, and a hybrid too can misplace such a shell. Spin–orbit coupling is left out, though it is strong in the f shell of Ce.", "In our tests on oxides of Zn, Cd or main-group metals, DD-RSH-CAM's gap was usually wider than the measured one, in nine of them by 0.7 eV on average. So this gap may be too wide, and levels may lie nearer one edge or both than is given."]}, "run_times": ["HSE06 single point, with a search for lower states, in our DFT code (78 atoms): 170 s on 8 vCPUs (AMD EPYC).", "HSE06 relaxation, with a search for lower states, in our DFT code (78 atoms): 87 s on 8 vCPUs (AMD EPYC).", "HSE06 band edges of the host in our DFT code (2 atoms): 5 s on 16 vCPUs (AMD EPYC).", "HSE06 relaxation, with a search for lower states, in our DFT code, 2 runs (78 atoms): 20 to 45 s each on one H100.", "HSE06 relaxation, with a search for lower states, in our DFT code, 4 runs (78 atoms): 28 to 51 s each on one H200.", "DD-RSH-CAM single point, with a search for lower states, in our DFT code (78 atoms): 275 s on 8 vCPUs (AMD EPYC).", "DD-RSH-CAM relaxation, with a search for lower states, in our DFT code (78 atoms): 150 s on 8 vCPUs (AMD EPYC).", "DD-RSH-CAM band edges of the host in our DFT code (2 atoms): 6 s on 16 vCPUs (AMD EPYC).", "DD-RSH-CAM relaxation, with a search for lower states, in our DFT code, 3 runs (78 atoms): 37 to 134 s each on one H100.", "DD-RSH-CAM relaxation, with a search for lower states, in our DFT code, 3 runs (78 atoms): 51 to 99 s each on one H200.", "HSE06 single point, with a search for lower states, in our DFT code (78 atoms): 26 s on one H200.", "DD-RSH-CAM single point, with a search for lower states, in our DFT code (78 atoms): 13 s on one H200.", "HSE06 single point of a reference in our DFT code, 2 runs (1 to 2 atoms): 24 to 25 s each on 8 vCPUs (AMD EPYC).", "r²SCAN single point, with a search for lower states, in our DFT code, 3 runs (78 atoms): 38 to 71 s each on 8 vCPUs (AMD EPYC).", "r²SCAN single point of a reference in our DFT code, 2 runs (1 to 2 atoms): 3 to 4 s each on 8 vCPUs (AMD EPYC).", "G₀W₀ of the host in our DFT code (2 atoms): 4 s on 32 vCPUs (AMD EPYC).", "G₀W₀ of a doped supercell in our DFT code (78 atoms): 21 s on 32 vCPUs (AMD EPYC)."]}